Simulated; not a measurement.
{"material": "amorphous Zr₀.₆Si₀.₄O₂ on monolayer WS₂", "family": "amorphous insulators on monolayer channels", "design": {"channel": "WS2", "host": "Zr", "guest": "Si", "share": 0.4, "nitrogen": 0}, "what": "one periodic stack of amorphous Zr₀.₆Si₀.₄O₂ and monolayer WS₂, with two interfaces", "formula": "W12Zr24H8O84S24Si16", "method": "A stack is periodic, with one perfect trigonal prismatic sheet of 12 formula units between the two faces of a film of the insulator. The film was melted and quenched alone by the learned potential PET-MAD, with every mass set to 25 u, and four hydrogens on each face, which extra anions balance (two H₂O in an oxide). Restraints kept it within 21 Å, the anions apart, and each hydrogen on an anion near its face. That potential, with D3's dispersion, laid the sheet on the film and set the stack's height. Then r²SCAN+rVV10 relaxed its atoms for up to about eight steps at Γ, and r²SCAN at one other k-point lined up the sheet and the film's middle by the potentials at their atoms. The insulator's edges are medians over 6 cells of the glass alone, which PET-MAD quenched and r²SCAN relaxed. They are from PBE0 with 1/ε∞ of exact exchange, in one snapshot of PET-MAD's zero-point and 300 K vibrations. The sheet is cut from the 2H crystal, as r²SCAN+rVV10 relaxes that. Its edges are the free sheet's in HSE06, each moved as spin–orbit coupling moves r²SCAN's. The code is our DFT code, but for the crystal, the spin–orbit shifts and the glass's ε∞, which are VASP's.", "check_against_measurements": {"summary": "This method failed its check, against 20 barriers for holes by photoemission on MoS₂ and WS₂ of one or more layers. A change of insulator was 1.31 eV off (root mean square), where 0.5 was allowed and predicting no change gives 1.28. The values were 1.0 eV off, and the worst, one each of TiO₂ and ZnO, 2.5 eV. Three changes of channel on silica were 0.95 eV off, against 0.57. Six conduction edges by internal photoemission were from 0.4 eV too low to 1.4 eV too high. These figures are from before hydrogen was tethered to the anions in the melt. The channel's gap, which the barrier for electrons subtracts, is unchecked, as are the density, the permittivity and the bonds.", "properties": {}}, "caveats": ["The barriers rest on the dipoles of the film's faces, which the potential and the assumed amount of hydrogen set, and the standard errors leave that out. The potential feels no long-range field, and nothing keeps a film unpolarised. So a stack's barriers are for the film's middle, between faces whose own can differ by 2 eV. An insulator that is grown on a sheet may meet it quite differently, and its screening of the sheet's gap isn't included.", "A stack has a gap if r²SCAN gives it over 0.3 eV at its one k-point. The others are averaged in, and the mean is unsound if they are the majority.", "By our own rule, a cell is partly crystallised if its cations' strongest Bragg peak is over half a perfect crystal's. Glassy ones have 0.15 to 0.4 of it, and some lie between.", "The hybrid's gaps of these glasses can miss those of real films by about 2 eV either way. Silica's is 9.9 eV against a measured 8.9 (Afanas'ev and Stesmans, 2000).", "The quick quench leaves defects in some films, such as molecules of water, or silicon with under four anions."], "against_photoemission": "This very pair wasn't compared. In the check's ZrO₂ on monolayer WS₂, the barrier for holes is 0.57 eV below one group's measured value. This design may miss by another amount.", "this_stack": {"electron_barrier_ev": 1.267, "hole_barrier_ev": 3.37, "r2scan_gap_at_one_k_point_ev": 2.475}, "mean_of_all_stacks": {"electron_barrier_ev": 1.64, "hole_barrier_ev": 2.997, "percent_with_a_gap": 100.0}, "partly_crystallised": false, "strongest_bragg_peak_of_the_cations": 0.184, "closest_pair_across_without_hydrogen": {"atoms": "S–O", "angstrom": 3.02}, "hydrogens_on_no_anion": 0, "oxygens_with_two_or_more_hydrogens": 1, "silicons_with_under_four_anions": 0, "quench_ps": 14.7, "structure_from_learned_potential": {"lattice_angstrom": [[10.97, 0.0, 0.0], [-5.485, 9.5, 0.0], [0.0, 0.0, 25.152]], "sites_fractional": [["W", 0.1748, 0.6658, 0.0519], ["S", 0.8414, 0.3333, 0.9897], ["S", 0.8422, 0.333, 0.114], ["W", 0.3409, 0.9977, 0.0526], ["S", 0.008, 0.6652, 0.9898], ["S", 0.0086, 0.6655, 0.1143], ["W", 0.175, 0.1653, 0.052], ["S", 0.8419, 0.8312, 0.9897], ["S", 0.8418, 0.8326, 0.1141], ["W", 0.3408, 0.499, 0.0518], ["S", 0.0089, 0.1658, 0.9899], ["S", 0.0073, 0.1645, 0.1131], ["W", 0.5079, 0.832, 0.0518], ["S", 0.1742, 0.4986, 0.9895], ["S", 0.1744, 0.4992, 0.1137], ["W", 0.5086, 0.3336, 0.052], ["S", 0.1756, 0.9989, 0.9902], ["S", 0.1749, 0.9993, 0.1143], ["W", 0.6752, 0.6654, 0.0522], ["S", 0.3416, 0.3321, 0.99], ["S", 0.341, 0.3327, 0.1139], ["W", 0.8413, 0.9978, 0.0515], ["S", 0.5082, 0.665, 0.9898], ["S", 0.5075, 0.6653, 0.114], ["W", 0.6763, 0.166, 0.0518], ["S", 0.3416, 0.8329, 0.9898], ["S", 0.3416, 0.8321, 0.1143], ["W", 0.8418, 0.4997, 0.0522], ["S", 0.5076, 0.1642, 0.9911], ["S", 0.5101, 0.1673, 0.1132], ["W", 0.0083, 0.8314, 0.0521], ["S", 0.6752, 0.4992, 0.9904], ["S", 0.6749, 0.4992, 0.1144], ["W", 0.0081, 0.3327, 0.0518], ["S", 0.6752, 0.9993, 0.9895], ["S", 0.6756, 0.9993, 0.1136], ["Zr", 0.9314, 0.6607, 0.3922], ["O", 0.8684, 0.5332, 0.7847], ["O", 0.2364, 0.1239, 0.7376], ["O", 0.32, 0.8361, 0.5084], ["O", 0.0055, 0.8637, 0.4224], ["O", 0.4405, 0.2705, 0.6805], ["O", 0.7838, 0.1084, 0.6062], ["O", 0.622, 0.6075, 0.6615], ["O", 0.342, 0.9359, 0.3122], ["O", 0.6045, 0.7443, 0.7477], ["O", 0.7246, 0.6161, 0.5304], ["O", 0.7038, 0.2563, 0.8009], ["O", 0.1353, 0.5538, 0.2645], ["O", 0.1092, 0.7052, 0.4505], ["O", 0.399, 0.0889, 0.2255], ["Zr", 0.2531, 0.7157, 0.7904], ["O", 0.4335, 0.4918, 0.3145], ["O", 0.0391, 0.5571, 0.3668], ["Si", 0.2152, 0.4126, 0.7704], ["O", 0.3337, 0.0043, 0.4215], ["Zr", 0.6277, 0.0478, 0.7859], ["O", 0.8339, 0.0007, 0.415], ["Zr", 0.0714, 0.7148, 0.6305], ["O", 0.7515, 0.8668, 0.6465], ["Si", 0.4262, 0.0961, 0.2889], ["Zr", 0.338, 0.6949, 0.5671], ["Si", 0.3004, 0.125, 0.5301], ["O", 0.833, 0.5445, 0.8815], ["O", 0.4534, 0.0748, 0.7403], ["Zr", 0.0019, 0.0392, 0.4527], ["Zr", 0.6747, 0.2158, 0.5594], ["Zr", 0.655, 0.4205, 0.8354], ["O", 0.5397, 0.3085, 0.8954], ["O", 0.1185, 0.3369, 0.3193], ["O", 0.8183, 0.5, 0.4426], ["Si", 0.7015, 0.9551, 0.3741], ["O", 0.0182, 0.0706, 0.6766], ["O", 0.2238, 0.5419, 0.5076], ["Si", 0.5902, 0.6197, 0.503], ["Si", 0.9662, 0.1435, 0.8084], ["O", 0.1742, 0.9697, 0.5086], ["Zr", 0.1978, 0.983, 0.3687], ["O", 0.0797, 0.7933, 0.3332], ["O", 0.4788, 0.313, 0.7863], ["O", 0.123, 0.4906, 0.758], ["O", 0.1624, 0.888, 0.677], ["Zr", 0.2099, 0.2132, 0.6549], ["O", 0.2634, 0.1492, 0.5897], ["O", 0.0999, 0.6461, 0.8449], ["Si", 0.9484, 0.6363, 0.8372], ["O", 0.5418, 0.1257, 0.6334], ["O", 0.7729, 0.2905, 0.3792], ["O", 0.2786, 0.8254, 0.6079], ["O", 0.4503, 0.4664, 0.5062], ["O", 0.9564, 0.0005, 0.7865], ["O", 0.9705, 0.3776, 0.4557], ["Si", 0.3589, 0.3701, 0.4567], ["O", 0.5945, 0.1868, 0.3004], ["Si", 0.8722, 0.7434, 0.5501], ["O", 0.8773, 0.3235, 0.2826], ["Si", 0.8132, 0.3518, 0.4388], ["Zr", 0.4051, 0.9384, 0.6704], ["Zr", 0.2042, 0.7052, 0.3187], ["O", 0.3469, 0.5432, 0.8021], ["Zr", 0.1405, 0.4753, 0.6641], ["O", 0.7644, 0.6107, 0.3465], ["O", 0.4522, 0.3809, 0.4053], ["O", 0.2699, 0.2178, 0.4862], ["O", 0.7, 0.9352, 0.8273], ["O", 0.6379, 0.3632, 0.5957], ["Zr", 0.4951, 0.0206, 0.463], ["O", 0.953, 0.7829, 0.8195], ["O", 0.0182, 0.7327, 0.542], ["Si", 0.749, 0.2187, 0.3219], ["O", 0.6364, 0.9969, 0.7101], ["O", 0.1258, 0.5685, 0.5951], ["O", 0.6466, 0.8047, 0.3469], ["Zr", 0.5215, 0.7235, 0.677], ["Zr", 0.592, 0.6082, 0.3651], ["O", 0.4518, 0.1376, 0.5242], ["Zr", 0.0457, 0.3541, 0.537], ["O", 0.6118, 0.0059, 0.5265], ["O", 0.3096, 0.6746, 0.3748], ["Si", 0.4073, 0.1962, 0.7423], ["O", 0.9287, 0.1498, 0.8702], ["O", 0.875, 0.3533, 0.5571], ["O", 0.4403, 0.8717, 0.8256], ["O", 0.8805, 0.7281, 0.6168], ["O", 0.7501, 0.0725, 0.3267], ["Zr", 0.2832, 0.3221, 0.3454], ["O", 0.0168, 0.5722, 0.6861], ["O", 0.8396, 0.5704, 0.2345], ["Zr", 0.8645, 0.3792, 0.7422], ["Si", 0.5847, 0.2886, 0.6517], ["O", 0.3501, 0.5853, 0.6327], ["O", 0.6394, 0.598, 0.8289], ["O", 0.2492, 0.3828, 0.7103], ["Si", 0.7787, 0.7357, 0.6644], ["O", 0.5493, 0.7207, 0.5391], ["O", 0.1339, 0.3211, 0.6111], ["O", 0.5798, 0.9615, 0.4089], ["O", 0.8715, 0.8864, 0.5344], ["O", 0.9964, 0.1677, 0.5095], ["O", 0.944, 0.3051, 0.6805], ["O", 0.624, 0.6689, 0.443], ["O", 0.06, 0.3174, 0.2161], ["O", 0.3325, 0.1613, 0.3179], ["O", 0.2023, 0.8538, 0.7752], ["O", 0.7062, 0.3449, 0.6964], ["O", 0.5171, 0.8558, 0.6182], ["Si", 0.1617, 0.8158, 0.4987], ["O", 0.247, 0.4037, 0.4246], ["Zr", 0.1656, 0.5465, 0.427], ["O", 0.866, 0.1726, 0.766], ["Zr", 0.0736, 0.9155, 0.7478], ["O", 0.8667, 0.7731, 0.719], ["Zr", 0.845, 0.0921, 0.6795], ["Si", 0.0477, 0.384, 0.2727], ["O", 0.6834, 0.2307, 0.4744], ["O", 0.1388, 0.127, 0.3898], ["O", 0.1282, 0.2726, 0.8045], ["O", 0.3563, 0.7565, 0.7131], ["Zr", 0.706, 0.9248, 0.5665], ["Zr", 0.7516, 0.7887, 0.7995], ["H", 0.8094, 0.5904, 0.2679], ["H", 0.9959, 0.2188, 0.2108], ["H", 0.853, 0.4921, 0.2429], ["H", 0.474, 0.153, 0.2025], ["H", 0.4979, 0.8418, 0.8448], ["H", 0.4413, 0.242, 0.8915], ["H", 0.8373, 0.0713, 0.8793], ["H", 0.4397, 0.552, 0.8073]]}, "structure_after_r2scan": {"lattice_angstrom": [[10.97, 0.0, 0.0], [-5.485, 9.5, 0.0], [0.0, 0.0, 25.152]], "sites_fractional": [["W", 0.1988, 0.635, 0.0507], ["S", 0.8661, 0.3027, 0.9884], ["S", 0.8662, 0.3023, 0.1134], ["W", 0.3651, 0.9678, 0.0512], ["S", 0.0319, 0.6346, 0.9883], ["S", 0.0326, 0.6353, 0.1133], ["W", 0.1986, 0.1346, 0.0516], ["S", 0.8652, 0.8011, 0.9883], ["S", 0.866, 0.802, 0.1133], ["W", 0.365, 0.4688, 0.0512], ["S", 0.0332, 0.1353, 0.9888], ["S", 0.0312, 0.1343, 0.1132], ["W", 0.5323, 0.802, 0.0508], ["S", 0.1987, 0.4684, 0.9883], ["S", 0.1987, 0.4691, 0.1134], ["W", 0.5322, 0.3023, 0.0516], ["S", 0.1992, 0.9687, 0.9887], ["S", 0.198, 0.9671, 0.1136], ["W", 0.6989, 0.6352, 0.0512], ["S", 0.3646, 0.3015, 0.9896], ["S", 0.365, 0.3023, 0.1139], ["W", 0.8655, 0.9681, 0.0507], ["S", 0.5322, 0.6348, 0.9885], ["S", 0.532, 0.6356, 0.1134], ["W", 0.7001, 0.1357, 0.0509], ["S", 0.3655, 0.802, 0.9884], ["S", 0.3654, 0.8011, 0.1134], ["W", 0.8656, 0.4688, 0.0511], ["S", 0.5323, 0.1352, 0.9893], ["S", 0.5333, 0.1349, 0.1131], ["W", 0.0321, 0.8014, 0.0508], ["S", 0.6983, 0.4681, 0.9896], ["S", 0.6994, 0.4691, 0.1138], ["W", 0.0326, 0.3021, 0.051], ["S", 0.6993, 0.9689, 0.9882], ["S", 0.6993, 0.9685, 0.1132], ["Zr", 0.9139, 0.6602, 0.3984], ["O", 0.8662, 0.5511, 0.7825], ["O", 0.2323, 0.1394, 0.7374], ["O", 0.3021, 0.8436, 0.509], ["O", 0.0088, 0.8613, 0.4381], ["O", 0.4362, 0.2859, 0.6803], ["O", 0.776, 0.1199, 0.6057], ["O", 0.6204, 0.6166, 0.6595], ["O", 0.3126, 0.9335, 0.3115], ["O", 0.6042, 0.7624, 0.7445], ["O", 0.7173, 0.6244, 0.5305], ["O", 0.7025, 0.2751, 0.8006], ["O", 0.1155, 0.5322, 0.2648], ["O", 0.1002, 0.6996, 0.4502], ["O", 0.3876, 0.1055, 0.2262], ["Zr", 0.2486, 0.7293, 0.7892], ["O", 0.4182, 0.4864, 0.3155], ["O", 0.0121, 0.5533, 0.366], ["Si", 0.2113, 0.428, 0.7696], ["O", 0.3007, 0.984, 0.4296], ["Zr", 0.6245, 0.0657, 0.7865], ["O", 0.8188, 0.9869, 0.42], ["Zr", 0.0694, 0.7314, 0.6273], ["O", 0.7476, 0.8788, 0.6456], ["Si", 0.4098, 0.0941, 0.2889], ["Zr", 0.3297, 0.7068, 0.5638], ["Si", 0.2964, 0.139, 0.5319], ["O", 0.8292, 0.5621, 0.8794], ["O", 0.4494, 0.0907, 0.7403], ["Zr", 0.9923, 0.0425, 0.4583], ["Zr", 0.6678, 0.2253, 0.5595], ["Zr", 0.6494, 0.4337, 0.8359], ["O", 0.5336, 0.3103, 0.8925], ["O", 0.097, 0.3237, 0.3232], ["O", 0.8018, 0.4934, 0.445], ["Si", 0.687, 0.9465, 0.379], ["O", 0.0132, 0.0849, 0.6769], ["O", 0.2192, 0.5512, 0.5053], ["Si", 0.5818, 0.6262, 0.5037], ["Si", 0.9621, 0.1575, 0.8073], ["O", 0.1666, 0.9827, 0.5164], ["Zr", 0.1881, 0.985, 0.3702], ["O", 0.0556, 0.7973, 0.3413], ["O", 0.4768, 0.333, 0.7844], ["O", 0.1178, 0.5047, 0.757], ["O", 0.1495, 0.9042, 0.6732], ["Zr", 0.2055, 0.2288, 0.6554], ["O", 0.2685, 0.1732, 0.5911], ["O", 0.0966, 0.6643, 0.8433], ["Si", 0.9446, 0.6534, 0.8352], ["O", 0.5347, 0.1375, 0.6332], ["O", 0.7574, 0.288, 0.3789], ["O", 0.2793, 0.8371, 0.61], ["O", 0.442, 0.4724, 0.5078], ["O", 0.9497, 0.0145, 0.7841], ["O", 0.9615, 0.3776, 0.4541], ["Si", 0.3508, 0.3776, 0.4579], ["O", 0.5771, 0.1688, 0.302], ["Si", 0.8661, 0.7532, 0.5487], ["O", 0.8586, 0.3044, 0.282], ["Si", 0.8027, 0.3484, 0.4385], ["Zr", 0.4066, 0.9499, 0.6718], ["Zr", 0.1608, 0.6929, 0.313], ["O", 0.3425, 0.5575, 0.8015], ["Zr", 0.1348, 0.4906, 0.6625], ["O", 0.7563, 0.6141, 0.3478], ["O", 0.4429, 0.3809, 0.4072], ["O", 0.2586, 0.2252, 0.4872], ["O", 0.696, 0.9507, 0.8258], ["O", 0.6321, 0.3736, 0.5947], ["Zr", 0.4817, 0.021, 0.4657], ["O", 0.9503, 0.8002, 0.8174], ["O", 0.0091, 0.7434, 0.5378], ["Si", 0.7335, 0.207, 0.3235], ["O", 0.6347, 0.0202, 0.7103], ["O", 0.1188, 0.5801, 0.5924], ["O", 0.6289, 0.7978, 0.3499], ["Zr", 0.5112, 0.722, 0.6749], ["Zr", 0.5786, 0.6019, 0.3653], ["O", 0.4471, 0.1518, 0.5226], ["Zr", 0.0403, 0.3663, 0.5365], ["O", 0.5899, 0.0061, 0.5302], ["O", 0.2813, 0.6727, 0.3669], ["Si", 0.4032, 0.2119, 0.7421], ["O", 0.9291, 0.1641, 0.8695], ["O", 0.8681, 0.3635, 0.5559], ["O", 0.4357, 0.8872, 0.8236], ["O", 0.877, 0.742, 0.6152], ["O", 0.7399, 0.0648, 0.3323], ["Zr", 0.2681, 0.3192, 0.3473], ["O", 0.0165, 0.5904, 0.6836], ["O", 0.9568, 0.6577, 0.2549], ["Zr", 0.8602, 0.395, 0.7416], ["Si", 0.5787, 0.3014, 0.6512], ["O", 0.3413, 0.5928, 0.6286], ["O", 0.6326, 0.6125, 0.8281], ["O", 0.2485, 0.4024, 0.7092], ["Si", 0.7758, 0.7489, 0.6632], ["O", 0.5429, 0.7306, 0.5382], ["O", 0.1249, 0.3321, 0.6108], ["O", 0.5647, 0.9544, 0.4134], ["O", 0.8618, 0.8952, 0.5338], ["O", 0.9866, 0.1752, 0.5117], ["O", 0.9392, 0.3201, 0.6798], ["O", 0.6141, 0.6687, 0.4429], ["O", 0.049, 0.2954, 0.2191], ["O", 0.3257, 0.1652, 0.3213], ["O", 0.198, 0.864, 0.7689], ["O", 0.7013, 0.3586, 0.6954], ["O", 0.5153, 0.8642, 0.6204], ["Si", 0.1483, 0.8352, 0.4895], ["O", 0.2411, 0.4106, 0.4242], ["Zr", 0.1533, 0.5501, 0.4233], ["O", 0.863, 0.1898, 0.7658], ["Zr", 0.0681, 0.93, 0.7452], ["O", 0.8616, 0.7855, 0.718], ["Zr", 0.84, 0.1068, 0.6793], ["Si", 0.0283, 0.3634, 0.2735], ["O", 0.6773, 0.2254, 0.4748], ["O", 0.1236, 0.1221, 0.393], ["O", 0.1244, 0.2863, 0.8026], ["O", 0.353, 0.7635, 0.7118], ["Zr", 0.6977, 0.9346, 0.5674], ["Zr", 0.7462, 0.8027, 0.7985], ["H", 0.8815, 0.6576, 0.2753], ["H", 0.9863, 0.1987, 0.2103], ["H", 0.9118, 0.5701, 0.2355], ["H", 0.4665, 0.1356, 0.2024], ["H", 0.4899, 0.8558, 0.8443], ["H", 0.4338, 0.2495, 0.8961], ["H", 0.8386, 0.0873, 0.8803], ["H", 0.4346, 0.5657, 0.8091]]}, "definitions": "The barrier for holes is the channel's valence edge less the insulator's, and that for electrons is the insulator's conduction edge less the channel's. By our own rule, the glass's valence edge passes over one filled level for every 20 anions, which in oxides usually puts it 0.2 to 0.7 eV under the highest, and with nitrogen can put it further. Its conduction edge passes over up to as many empty levels that are spread over fewer than ten atoms.", "run_times": ["r²SCAN and HSE06 on the channel in our DFT code, 2 runs (3 to 12 atoms): 22 to 28 s each on 16 vCPUs (AMD EPYC, Intel Xeon).", "melt, quench and vibrations of the glass with PET-MAD, 6 runs (105 atoms): 1,181 to 1,304 s each on 4 vCPUs (Intel Xeon).", "r²SCAN relaxation of the glass in our DFT code, 6 runs (105 atoms): 92 to 478 s each on 16 vCPUs (AMD EPYC, Intel Xeon).", "levels of the glass in our DFT code, once with HSE06 and twice with dielectric-dependent PBE0, 6 runs (105 atoms): 206 to 408 s each on 16 vCPUs (AMD EPYC, Intel Xeon).", "melt and quench of the film with PET-MAD, 16 runs (132 atoms): 2,262 to 4,418 s each on 4 vCPUs (AMD EPYC).", "relaxation of the sheet on the film with PET-MAD and D3, 16 runs (168 atoms): 488 to 730 s each on 4 vCPUs (AMD EPYC).", "r²SCAN+rVV10 relaxation of the stack in our DFT code, 16 runs (168 atoms): 62 to 149 s each on 16 vCPUs (AMD EPYC)."]}